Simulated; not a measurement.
{"formula": "Pd3Cu2Ga4", "space_group": "C2/m", "property": "plasma frequency and Fermi velocity", "method": {"name": "r²SCAN", "program": "The DFT code and BoltzTraP2 26.3.1", "known_error": "In our tests on 28 metals, its plasma frequencies missed the measured ones by 13% in the median and were mostly too high, most of all in the magnets Fe and FeSn, at 1.7 and 2.6 times the measured."}, "notes": ["BoltzTraP2 interpolated the bands from 3386 irreducible k-points. The sums over the Fermi surface are at 300 K, without spin–orbit coupling. The plasma frequency is Drude's, unscreened. All electrons are taken to have one mean free path λ, which isn't calculated. Correlations that make electrons heavier are left out."], "values": {"plasma_frequency_eV": 5.71, "rms_fermi_velocity_1e5_m_per_s": 7.62, "resistivity_times_mean_free_path_1e-16_ohm_m2": 12.0, "lowest_plasma_frequency_eV": 5.0, "highest_plasma_frequency_eV": 6.14, "resistivity_times_mean_free_path_along_best_axis_1e-16_ohm_m2": 10.6, "resistivity_times_mean_free_path_along_worst_axis_1e-16_ohm_m2": 15.8}, "structure": {"cell": {"a": 12.963, "b": 3.092, "c": 8.465, "beta": 131.3}, "sites": [["Pd", "2a", 0, 0, 0], ["Pd", "4i", 0.3528, 0, 0.3188], ["Cu", "4i", 0.3094, 0, 0.6534], ["Ga", "4i", 0.0359, 0, 0.3519], ["Ga", "4i", 0.3361, 0, 0.9898]], "relaxed_in": "r²SCAN", "starting_structure": "a calculated one from the Alexandria database"}, "ground_state": {"method": "r²SCAN", "program": "dft", "energy_above_hull_meV_per_atom": 93, "magnetic_order": "none"}, "notes_on_the_results": {"notes": ["The plasma frequency is 6.14 eV at 3° from the normal to the bc plane, 5.93 along b and 5.00 at 3° from c, with a root mean square of 5.71. On their own k-mesh, these sums have 0.30 states per eV and atom at the Fermi level.", "The resistivity times λ is 10.6 × 10⁻¹⁶ Ω m² at 4° from the normal to the bc plane, 10.7 along b and 15.8 at 4° from c, with a harmonic mean of 12.0."]}, "run_times": {"this_property": ["r²SCAN single point with band energies, 9 runs (9 atoms, 375 k-points): from 11 s (bands at 182 k-points) to 36 s (bands at 1,129 k-points) on 16 vCPUs, summing to 3.9 min.", "BoltzTraP2, band interpolation and Boltzmann transport, 3 runs (9 atoms, 5 bands): from 11 s (1,231 irreducible k-points) to 16 s (481 irreducible k-points) on 4 vCPUs (AMD EPYC), summing to 39 s.", "BoltzTraP2, band interpolation and Boltzmann transport (9 atoms, 5 bands, 3,386 irreducible k-points): 35 s on 32 vCPUs (AMD EPYC).", "Together these used 83 vCPU-minutes."]}}